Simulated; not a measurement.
{"formula": "Si", "space_group": "Fd-3m", "property": "phonon spectrum", "method": {"name": "harmonic phonons by finite displacements in r²SCAN", "program": "The DFT code for the forces and phonopy 4.13 for the interpolation, with our own scripts for the force constants and sums", "known_error": "In our tests of r²SCAN on insulators without moments, the highest optical frequency at Γ, without any longitudinal shift, was typically 1.3% from the measured one (91 crystals) and the entropy at 298 K 1.2% (62), with nine in ten within about 6 and 4%, but one soft polar mode was 30% too low."}, "notes": ["The force constants are from frozen waves at 2 distinct wavevectors, on a superlattice that is at least 14 Å across.", "The sums over the modes are given whether or not the crystal survives to each temperature, and leave out anharmonicity and thermal expansion.", "An element's Born charges are left out, though with three or more atoms in the cell they can raise longitudinal modes near Γ.", "An instability between the calculated wavevectors could be missed, as could a weak one to a uniform strain.", "The Debye temperature is that of a Debye spectrum with the same mean frequency, and can lie far from the usual one, which rests on the sound waves.", "The dispersion's lines are in the reciprocal axes of the conventional cell, and run from Γ up to the wave that doubles the primitive cell. A point with * is interpolated, which is least sure for the lowest branches, and can make a real mode imaginary. Only the lowest and the highest modes are listed, and … stands for the rest.", "The remaining notes are on the crystal's structure and ground state.", "A crystal with this formula and space group has been made, but this one began from another, predicted structure, and needn't have the same arrangement of atoms.", "The gap in r²SCAN is typically 20 to 30% too narrow, by our tests."], "values": {"has_imaginary_modes": false, "highest_frequency_cm-1": 489, "optical_frequencies_at_gamma_cm-1": [124, 124, 124, 136, 136, 136, 137, 137, 154, 154, 154, 158, 158, 158, 169, 169, 178, 178, 178, 179, 179, 179, 186, 186, 186, 188, 188, 188, 191, 201, 201, 201, 272, 272, 272, 276, 276, 276, 287, 299, 299, 322, 330, 330, 330, 364, 364, 374, 374, 374, 383, 383, 383, 397, 400, 406, 406, 406, 418, 424, 424, 424, 427, 427, 427, 448, 448, 459, 459, 459, 459, 463, 463, 463, 464, 464, 464, 464, 469, 469, 469, 474, 474, 474, 477, 477, 477, 480, 480, 480, 480, 485, 485, 485, 486, 486, 488, 488, 488], "frequencies_at_zone_boundary_cm-1": {"X": [96, 96, 104, 104, 127, 127, 129, 129, 137, 137, 139, 139, 158, 158, 167, 167, 172, 172, 176, 176, 176, 176, 178, 178, 184, 184, 186, 186, 189, 189, 191, 191, 192, 192, 199, 199, 234, 234, 248, 248, 326, 326, 330, 330, 332, 332, 337, 337, 353, 353, 365, 365, 372, 372, 379, 379, 403, 403, 406, 406, 408, 408, 418, 418, 423, 423, 438, 438, 453, 453, 455, 455, 459, 459, 462, 462, 462, 462, 463, 463, 467, 467, 467, 467, 477, 477, 478, 478, 478, 478, 480, 480, 482, 482, 483, 483, 484, 484, 486, 486, 489, 489]}, "dispersion_cm-1": {"(ζ, 0, 0)": {"ζ = 0": [0, 0, 0, 124, 124, 124, 136, 136, 136, 137, 137, 154, 154, 154, 158, 158, 158, 169, 169, 178, 178, 178, 179, 179, 179, 186, 186, 186, 188, 188, 188, 191, 201, 201, 201, 272, 272, 272, 276, 276, 276, "…", 480, 480, 480, 480, 485, 485, 485, 486, 486, 488, 488, 488], "ζ = 1/2*": [55, 55, 95, 121, 121, 130, 133, 133, 134, 134, 138, 142, 142, 152, 162, 164, 164, 169, 174, 177, 177, "…", 485, 485, 486, 486, 486, 488, 488], "ζ = 1": [96, 96, 104, 104, 127, 127, 129, 129, 137, 137, 139, 139, 158, 158, 167, 167, 172, 172, 176, 176, 176, 176, 178, 178, 184, 184, 186, 186, 189, 189, "…", 482, 482, 483, 483, 484, 484, 486, 486, 489, 489]}, "(ζ, ζ, 0)": {"ζ = 0": [0, 0, 0, 124, 124, 124, 136, 136, 136, 137, 137, 154, 154, 154, 158, 158, 158, 169, 169, 178, 178, 178, 179, 179, 179, 186, 186, 186, 188, 188, 188, 191, 201, 201, 201, 272, 272, 272, 276, 276, 276, "…", 480, 480, 480, 480, 485, 485, 485, 486, 486, 488, 488, 488], "ζ = 1/2*": [75, 76, 114, 115, 117, 119, 134, 136, 137, 138, 139, 145, 147, 151, 162, "…", 485, 486, 487, 487, 487], "ζ = 1": [96, 96, 104, 104, 127, 127, 129, 129, 137, 137, 139, 139, 158, 158, 167, 167, 172, 172, 176, 176, 176, 176, 178, 178, 184, 184, 186, 186, 189, 189, "…", 482, 482, 483, 483, 484, 484, 486, 486, 489, 489]}, "(ζ, ζ, ζ)": {"ζ = 0": [0, 0, 0, 124, 124, 124, 136, 136, 136, 137, 137, 154, 154, 154, 158, 158, 158, 169, 169, 178, 178, 178, 179, 179, 179, 186, 186, 186, 188, 188, 188, 191, 201, 201, 201, 272, 272, 272, 276, 276, 276, "…", 480, 480, 480, 480, 485, 485, 485, 486, 486, 488, 488, 488], "ζ = 1/4*": [48, 48, 84, 119, 119, 130, 130, 133, 137, 138, 138, 147, 148, 148, 159, 159, 165, 173, 173, 177, 177, 178, 178, 180, 180, "…", 481, 481, 485, 485, 485, 486, 486, 487, 487, 487], "ζ = 1/2*": [84, 84, 96, 96, 131, 131, 138, 140, 140, 141, 141, 142, 143, 152, 164, 164, 169, 171, 173, 173, 174, 177, 177, 177, "…", 484, 484, 484, 485, 485, 485, 487, 487]}}, "density_of_states": {"bin_width_cm-1": 25, "percent_of_modes": [0, 0, 1, 1, 3, 7, 6, 16, 1, 1, 2, 1, 3, 4, 6, 3, 8, 3, 16, 18]}, "mean_frequency_cm-1": 327, "debye_temperature_of_the_mean_frequency_K": 628, "widest_gap_cm-1": 10, "branch_groups": [{"branches": 68, "range_cm-1": [0, 438]}, {"branches": 34, "range_cm-1": [448, 489]}], "zero_point_energy_meV_per_atom": 60.9, "vibrational_free_energy_meV_per_atom": {"50 K": 61, "100 K": 60, "200 K": 51, "298 K": 36, "600 K": -51, "1000 K": -221}, "vibrational_entropy_J_per_K_mol_atoms": {"50 K": 0.7, "100 K": 3.9, "200 K": 11.9, "298 K": 19.1, "600 K": 34.6, "1000 K": 46.8}, "isochoric_heat_capacity_J_per_K_mol_atoms": {"50 K": 2.2, "100 K": 7.5, "200 K": 15.9, "298 K": 19.9, "600 K": 23.5, "1000 K": 24.4}, "isochoric_specific_heat_at_298_K_J_per_g_K": 0.71, "mean_on_site_force_constant_N_per_m": {"Si": 208}, "rms_displacement_along_one_axis_at_298_K_Å": {"Si": 0.078}, "rms_displacement_along_one_axis_at_0_K_Å": {"Si": 0.049}}, "measured": ["Measured on Si (diamond, Fd-3m): Debye temperature 640 K (300 K).", "Measured on Si (diamond, Fd-3m): Debye temperature 645 K (300 K).", "Measured on Si (diamond type, Fd-3m): Debye temperature 625 K.", "Measured on Si (cubic, Fd-3m): heat capacity 20 J/(mol K) (single crystal).", "Measured on Si (diamond, Fd-3m): heat capacity 20 J/(mol K) (300 K).", "Measured on Si (diamond, Fd-3m): heat capacity 19.8 J/(mol K) (298 K).", "Measured on Si (diamond cubic, Fd-3m): highest zone-centre phonon 520 cm⁻¹ (single crystal, micro-Raman).", "Measured on Si (diamond, Fd-3m): highest zone-centre phonon 519.5 cm⁻¹ (Raman).", "Measured on Si (diamond, Fd-3m): standard entropy 18.8 J/(mol K) (298 K).", "Measured on Si (cubic, Fd-3m): standard entropy 4.5 cal/(mol K)."], "structure": {"origin_choice": 2, "cell": {"a": 14.684}, "sites": [["Si", "8a", 0.125, 0.125, 0.125], ["Si", "32e", 0.217, 0.217, 0.217], ["Si", "96g", 0.0675, 0.0675, 0.3705]], "relaxed_in": "r²SCAN", "starting_structure": "a calculated one from the Open Quantum Materials Database"}, "ground_state": {"method": "r²SCAN", "program": "dft", "energy_above_hull_meV_per_atom": 82, "magnetic_order": "none"}, "notes_on_the_results": {"notes": ["The zone's boundary is listed only where a wave doubles the cell. The softest mode there moves the atoms mostly across the wavevector.", "The remaining notes are on the crystal's structure and ground state.", "Another structure of this formula, a measured one (COD 4104917) in space group Fd-3m too but with its atoms arranged differently, lies 82 meV per atom below the crystal."]}, "run_times": {"this_property": ["r²SCAN single point (34 atoms, 4×4×4 k-mesh): 28 s on 4 vCPUs (AMD EPYC).", "r²SCAN single point, 14 runs: from 26 s (34 atoms, 4×4×4 k-mesh) to 47 s (68 atoms, 32 k-points) on 16 vCPUs (AMD EPYC), summing to 8.6 min.", "phonopy, phonon spectrum and thermal properties from given force constants (34 atoms): 2 s on 4 vCPUs (Intel Xeon).", "phonopy, phonon density of states from given force constants (34 atoms): 2 s on 4 vCPUs (Intel Xeon).", "phonopy, phonon dispersion from given force constants (34 atoms): 1 s on 4 vCPUs (Intel Xeon).", "Together these used 2.3 vCPU-hours."]}}